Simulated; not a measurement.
{"formula": "NH4Cl", "space_group": "P-43m", "property": "relaxed structure and ground state", "method": {"name": "optB88-vdW", "program": "VASP 6.6.1", "in_general": "The crystal is relaxed with density functional theory in VASP, a plane-wave PAW code, using optB88-vdW, a nonlocal van der Waals functional, with spin. DFT starts from a learned potential's guess (PET-MAD or PET-OMat) where that lies near the starting structure, and from the starting structure too where the guess goes far. A few collinear magnetic orders are tried wherever a moment survives, and the relaxation keeps the starting symmetry unless such an order lowers it. All this is at 0 K, for perfectly ordered crystals, without zero-point energy, spin–orbit coupling or a Hubbard U. VASP gives the energies, forces and stresses, and our own optimiser moves the atoms and the cell, with the stress corrected for the finite cutoff.", "caveats": ["At room temperature it is cubic, with its NH₄ ions in two orientations at random. This is the cubic form that it takes when cold, in which they all have the same."]}, "structure": {"cell": {"a": 3.822}, "sites": [["N", "1a", 0, 0, 0], ["H", "4e", 0.1574, 0.1574, 0.1574], ["Cl", "1b", 0.5, 0.5, 0.5]], "relaxed_in": "optB88-vdW", "starting_structure": "a calculated one from the Materials Project", "before_relaxation": {"space_group": "P-43m", "cell": {"a": 3.809}, "sites": [["N", "1a", 0, 0, 0], ["H", "4e", 0.1567, 0.1567, 0.1567], ["Cl", "1b", 0.5, 0.5, 0.5]]}}, "values": {"volume_Å3_per_atom": 9.31, "density_g_per_cm3": 1.59, "formation_energy_eV_per_atom": -0.64, "band_gap_eV": 5.09, "least_direct_gap_eV": 5.09, "magnetic_order": "none"}, "notes_on_the_results": {"notes": ["Relaxed NH₄Cl: space group P-43m, 6 atoms in the primitive cell, 9.31 Å³ per atom, 1.59 g/cm³", "Neighbours: N has 4 H at 1.04 Å. H has 1 N at 1.04 Å, and faces 1 Cl at 2.27 Å (N–H···Cl 180°). Cl has 4 H at 2.27 Å.", "The strongest bonds, judged by their lengths, form separate NH₄ groups and single Cl atoms, and the shortest contact between those is H–Cl at 2.27 Å. Between atoms other than H it is N–Cl at 3.31 Å.", "Formation energy: −0.640 eV per atom, from N₂ molecules, H₂ molecules and Cl₂ molecules.", "Magnetism: no moments survive from a start with parallel spins.", "Band gap (optB88-vdW): 5.09 eV, direct, at Γ."]}, "run_times": {"this_calculation": ["VASP, optB88-vdW single point (6 atoms, 5×5×5 k-mesh, spin-polarised, light settings): 10 s on 16 vCPUs (AMD EPYC).", "The learned potential PET-OMat, finite-difference Hessian to precondition DFT's relaxation, 2 runs (6 atoms): 6 s each on 4 vCPUs (Intel Xeon).", "VASP, optB88-vdW relaxation, 2 runs (6 atoms): 19 s (5×5×5 k-mesh, 4 steps) and 23 s (500 k-points, 3 steps) on 16 vCPUs (AMD EPYC).", "VASP, optB88-vdW single point with band energies (6 atoms, 256 k-points, bands at 75 k-points): 18 s on 16 vCPUs (Intel Xeon).", "Together these used 19 vCPU-minutes."]}}